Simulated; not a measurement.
{"formula": "Pt3Zn5", "space_group": "Cmmm", "property": "optical response and colour of a metal", "method": {"name": "r²SCAN", "program": "dft", "known_error": "In our tests on 21 metals, its reflectance near 633 nm missed the measured one by 4 percentage points in the median, but by 19 to 28 in copper, TiN and AuAl₂, and in an earlier test by 38 in VN."}, "notes": ["The spectrum is that of independent particles, without local fields or spin–orbit coupling. The free electrons' damping isn't calculated, but taken as 0.1 eV. The transitions between bands are smeared by 0.1 eV, and their lifetimes, which would smooth peaks and dips, are left out.", "A reflectance is a flat surface's at normal incidence, and the colour is that of its mirror reflection in daylight. They and ε are means over polarisations. The film is free-standing and has that mean ε, and the sunlight is AM1.5G. The sphere is far smaller than the wavelength, and a value for a range is a mean over photon energy.", "The lowest plasmon is taken as the first energy at which ε₁ rises through zero with an ε₂ under 2, or under 5 if that zero is sharp. The strongest peak of energy loss can lie far higher. Over 8 eV ε₁ often grazes zero, so the plasmon can be many eV wide, and another zero could have counted. Its energy hasn't been tested against measurement."], "structure": {"cell": {"a": 7.336, "b": 7.667, "c": 4.023}, "sites": [["Pt", "2a", 0, 0, 0], ["Pt", "4h", 0.2853, 0, 0.5], ["Zn", "2b", 0.5, 0, 0], ["Zn", "4e", 0.25, 0.25, 0], ["Zn", "4j", 0, 0.22, 0.5]], "relaxed_in": "r²SCAN", "starting_structure": "a calculated one from the Alexandria database"}, "values": {"unscreened_plasma_energy_of_free_electrons_eV": 5.79, "least_unscreened_plasma_energy_over_polarisations_eV": 4.87, "polarisation_of_plasmon_and_onset": "along b", "lowest_plasmon_eV": 13.79, "interband_onset_eV": null, "reflectance_percent": {"450 nm": 48, "550 nm": 55, "633 nm": 63, "650 nm": 64}, "permittivity_at_633_nm": {"ε1": -7.9, "ε2": 14}, "interband_ε2": {"0.5 eV": 68, "0.75 eV": 40, "1 eV": 27, "1.25 eV": 27, "1.5 eV": 24, "2 eV": 13, "3 eV": 12, "5 eV": 8.5}, "plasmonic_quality_−ε1/ε2_at_633_nm": 0.55, "colour_CIELAB": {"L*": 79, "a*": 3, "b*": 8, "C*": 9}, "sunlight_absorbed_by_an_opaque_piece_percent": 37, "daylight_through_a_10_nm_film_percent": 33, "width_of_hyperbolic_range_eV": 0.0, "absorption_of_a_small_sphere_in_water_um2_per_um3": {"400 to 700 nm": 19, "700 to 1350 nm": 4.5}, "mean_interband_ε2_from_800_to_2500_nm": 35}, "ground_state": {"method": "r²SCAN", "program": "dft", "energy_above_hull_meV_per_atom": 29, "magnetic_order": "none"}, "notes_on_the_results": {"notes": ["The free electrons' plasma energy is 5.79 eV (4.9 along a, 6.6 along b and 5.7 along c). The plasmon is given for light polarised along b, where the crystal conducts best. With the transitions between bands, the lowest plasmon lies at 13.79 eV, where that polarisation's ε₁ rises through zero and ε₂, with the free electrons' part, is 1.8.", "Up to 8 eV, the mean ε₂ of the transitions between bands has a local peak of 69 at 0.5 eV. For light polarised along b, the ε₂ of the transitions between bands is already over 1 at 0.3 eV, the lowest energy that is looked at, so no onset is given. A clear window, in which it stays under 1 just above the plasmon, is looked for only where the plasmon lies under 5 eV.", "At 633 nm, by axis, ε is −3.4 + 19i along a, −16 + 11i along b and −3.7 + 14i along c. Depending on the polarisation, it reflects 56% along a, 78% along b and 54% along c, a contrast of 24 points.", "The absorption of a small sphere of it in water has no strong, clear peak between 0.5 and 5 eV, but rises to 60 μm² per μm³ by 5 eV. The sphere's plasmon needs ε₁ near −3.5 and a small ε₂.", "From 2.17 eV to 4.51 eV, ε₁ is negative for one polarisation and positive for another, and that is the widest of several such stretches. But to count as hyperbolic it has to be larger in size than ε₂ in both, and no such range is 0.05 eV wide. Within that stretch it comes nearest at 2.60 eV, where ε is 0.78 + 15i along a, −3.7 + 8.8i along b and 2.6 + 13i along c."]}, "run_times": {"this_property": ["r²SCAN single point with independent-particle optics (8 atoms, 512 k-points, 110 bands, k·p interpolation between the k-points): 92 s on 4 vCPUs (AMD EPYC)."]}}